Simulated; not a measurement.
{"formula": "CuGaSnS4", "space_group": "I-4", "property": "piezoelectric response", "method": {"name": "r²SCAN, from the Berry phases and stresses of strained cells, the Born charges and the vibrations at Γ, at 0 K", "program": "dft", "known_error": "In our tests of r²SCAN on three crystals like wurtzite, d₃₃ was 2 to 20% from the measured one, and a soft crystal's coefficients, or those whose electrons' and atoms' parts largely cancel, can be much further off."}, "notes": ["The coefficients are the independent ones of one domain, in Voigt's notation, with x along a and y in the plane of a and b. e is for a held strain, and d for a free crystal. Both change sign in the inverted crystal.", "The values leave out spin–orbit coupling.", "The remaining notes are on the crystal's structure and ground state.", "r²SCAN puts Cu's and Ag's filled d levels too high, so such a compound's gap is typically 0.6 to 1.1 eV too narrow, and can close."], "values": {"largest_longitudinal_e_C_per_m2": 0.24, "largest_longitudinal_d_pC_per_N": 3.7, "largest_shear_d_pC_per_N": 9.7, "size_of_hydrostatic_d_pC_per_N": 0.0, "largest_longitudinal_g_mV_m_per_N": 41.4, "largest_thickness_coupling_k2_percent": 0.7, "largest_shear_thickness_coupling_k2_percent": 1.7, "largest_clamped_film_e31f_C_per_m2": 0.29, "largest_harvesting_figure_GPa": 0.86, "e_C_per_m2": {"e14": -0.14, "e15": 0.11, "e31": 0.08, "e36": -0.27}, "d_pC_per_N": {"d14": -3.7, "d15": 3.0, "d31": 2.7, "d36": -8.1}, "elastic_constants_GPa": {"C11": 64.1, "C12": 30.1, "C13": 36.9, "C33": 70.9, "C44": 36.7, "C66": 34.3, "C16": 1.0}}, "structure": {"cell": {"a": 5.425, "c": 10.465}, "sites": [["Cu", "2a", 0, 0, 0], ["Ga", "2c", 0, 0.5, 0.25], ["Sn", "2b", 0, 0, 0.5], ["S", "8g", 0.2387, 0.2416, 0.8676]], "relaxed_in": "r²SCAN", "starting_structure": "a calculated one, made by putting other elements into a structure from the Materials Project or the Crystallography Open Database and relaxing it with the learned potential PET-OMat"}, "ground_state": {"method": "r²SCAN", "program": "dft", "energy_above_hull_meV_per_atom": 32, "magnetic_order": "none"}, "notes_on_the_results": {"notes": ["The longitudinal e is largest in size along (x, y, z) = (0.41, 0.70, 0.58), at −0.24 C/m². Of that, +0.50 comes from the electrons with the atoms held, and −0.74 from the atoms' shifts.", "A plate's most nearly longitudinal thickness vibration has a coupling k² of up to 0.7%, with the plate's normal along (x, y, z) = (0.38, 0.75, 0.54). Along it, the static permittivity with the cell held is 9.9, and the stiffness against stretching is 89 GPa. A shear thickness vibration's k² is up to 1.7%, with the normal along (x, y, z) = (−0.20, 0.70, 0.68). Its motion is along (x, y, z) = (0.97, 0.18, 0.17), with an e of 0.22 C/m² in size and a stiffness at zero field of 32.8 GPa. The static permittivity along that normal is 10.1.", "In a film that its substrate holds in the plane, the transverse coefficient e₃₁,f, which is the charge on its faces for a stretch in the plane, is up to 0.29 C/m² in size, with the film's normal along c. With that normal, e₃₁,f is −0.29 C/m² for a stretch along (x, y, z) = (0.60, 0.80, 0.00), against +0.29 for one across that. Of the −0.29, +0.50 comes from the electrons with the atoms held, and −0.79 from the atoms' shifts, to which the vibration at 324 cm⁻¹ (80% S and 20% Ga, by kinetic energy) gives −0.39. The harvesting figure e₃₁,f²/ε is up to 0.86 GPa, with the normal along c, where the film's relative permittivity is 10.7.", "In size, the largest longitudinal d is 3.7 pC/N, along (x, y, z) = (0.37, 0.73, 0.58). The largest voltage coefficient g of a plate with electrodes on its faces, which is d over the free crystal's permittivity, both along its normal, is 41.4 mV m/N, along (x, y, z) = (0.37, 0.74, 0.56). The largest shear coefficient of any cut is 9.7 pC/N in size, with the field along c, and the shear in the plane normal to the field. The crystal isn't polar, so an equal pressure on all sides gives no polarisation."]}, "run_times": {"this_property": ["r²SCAN DFPT Γ-point phonons, permittivity and Born charges with their ground state (7 atoms, 128 k-points, further k-points of its own for the field's response): 60 s on 4 vCPUs (AMD EPYC).", "r²SCAN single point with Berry-phase polarisation, 5 runs (7 atoms, 6×6×6 k-mesh): 11 to 24 s each on 4 vCPUs (AMD EPYC), summing to 87 s.", "Together these used 9.8 vCPU-minutes."]}}